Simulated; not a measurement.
{"formula": "Sc2HfGa2", "space_group": "P4/mbm", "property": "magnetic moments under pressure", "method": {"name": "r²SCAN, from cells of slightly less and more volume with the shape and atoms relaxed, at 0 K", "program": "dft", "known_error": "In our tests of r²SCAN on three strongly magnetic metals, the net moment's fall with pressure was within 12% of the measured one in two of them, but three times too small in YFe₂, and in 29 crystals whose d ln m/d ln V was 1 or more, another meta-GGA found no magnetic order in half, and typically differed by a factor of two in the rest."}, "notes": ["The values leave out spin–orbit coupling.", "The remaining notes are on the crystal's structure and ground state.", "r²SCAN can give a metal moments that are too large, or that the real one lacks, and can choose the wrong order."], "values": {"log_moment_slope_with_log_volume": -0.04, "hydrostatic_bulk_modulus_GPa": 92.7}, "structure": {"cell": {"a": 7.473, "c": 3.56}, "sites": [["Sc", "4g", 0.1765, 0.6765, 0], ["Hf", "2b", 0, 0, 0.5], ["Ga", "4h", 0.3764, 0.8764, 0.5]], "relaxed_in": "r²SCAN", "starting_structure": "a calculated one from the Alexandria database"}, "ground_state": {"method": "r²SCAN", "program": "dft", "energy_above_hull_meV_per_atom": 100, "magnetic_order": "ferromagnetic"}, "notes_on_the_results": {"notes": ["With 2% less and more volume (steps of 0.02 in ln V), and the shape and atoms relaxed, in the same magnetic order, the pressure changes by +1.92 and −1.78 GPa, which is a bulk modulus of 92.7 GPa. Each 1% of volume changes a by 0.24% and c by 0.52%.", "The integral of the spin density's size, which is 0.31 μB per atom, changes by 0.00% when squeezed and by −0.17% when stretched, so d ln m/d ln V is −0.04. The net moment changes by +0.007 and −0.010 μB per formula unit."]}, "run_times": {"this_property": ["r²SCAN relaxation in a fixed cell, 7 runs (10 atoms, 448 k-points, spin-polarised): from 15 s (1 step) to 49 s (2 steps) on 16 vCPUs, summing to 3.5 min."]}}